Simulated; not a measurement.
{"formula": "RaLaF5", "space_group": "C2/c", "property": "relaxed structure and formation energy", "method": {"name": "r²SCAN", "program": "dft", "known_error": "On oxides and halides in our tests, it missed measured formation enthalpies by 0.07 eV per atom and volumes by 1% on average."}, "notes": ["A learned potential took the relaxation's first steps, and DFT finished it. No distortion of lower symmetry was looked for, except any that an order of spins or orbitals brings, so the crystal may be unstable against one.", "The values with spin–orbit coupling rest on a further run, with no atom moved. All the others leave it out.", "The hull is built from a list of measured and predicted phases of these elements, in the same method. Most of those were relaxed by a learned potential and then loosely by DFT, which in a few left the potential's cell as it was.", "A label such as F1 counts that element's sites, in the structure's order.", "The formation energy is relative to bcc Ra, double hcp La and F₂ molecules.", "Our list of phases has no other structure of this formula, so none was compared.", "Nearly all the compounds of Ra from which the hull is built are copies of like elements' compounds, so a missing competing phase is likelier than usual.", "Radium has no stable isotope, so this crystal is radioactive.", "The gap of a halide in r²SCAN is typically 25 to 35% too narrow, by our tests.", "With spin–orbit coupling a gap in r²SCAN is usually too narrow, so it needn't be nearer the real one than the gap without."], "values": {"formation_energy_eV_per_atom": -4.317, "energy_above_hull_meV_per_atom": 4, "cohesive_energy_eV_per_atom": 5.72, "band_gap_eV": 7.46, "gap_is_direct": false, "least_direct_gap_eV": 7.49, "density_g_per_cm3": 6.3, "volume_Å3_per_atom": 17.32, "magnetic_order": "none", "formation_energy_with_spin_orbit_eV_per_atom": -4.315, "band_gap_with_spin_orbit_eV": 7.35, "least_direct_gap_with_spin_orbit_eV": 7.35, "dimensions_of_bonding": 3, "is_polar": false, "nearest_neighbours_Å": {"La–F": 2.4, "Ra–F": 2.78}, "neighbours": {"Ra": "10 F (8 at 2.78 to 2.82 and 2 at 3.23 Å)", "La": "8 F (2 at 2.40, 2 at 2.43 and 4 at 2.44 Å) [LaF₈ square antiprism]", "F1": "2 La at 2.44 Å (141° apart) and 2 Ra at 3.23 Å", "F2": "1 La at 2.43 Å and 3 Ra (1 at 2.78, 1 at 2.79 and 1 at 2.82 Å)", "F3": "2 La at 2.40 and 2.44 Å (112° apart) and 1 Ra at 2.80 Å"}, "lowest_mixture_of_other_formulas": [{"formula": "LaF3", "space_group": "P-3c1", "share_of_atoms": 0.571, "formation_energy_eV_per_atom": -4.508, "structure_is_from": "the Materials Project"}, {"formula": "RaF2", "space_group": "Fm-3m", "share_of_atoms": 0.429, "formation_energy_eV_per_atom": -4.072}], "energy_above_that_mixture_meV_per_atom": 4}, "structure": {"cell": {"a": 4.602, "b": 17.012, "c": 6.199, "beta": 92.52}, "sites": [["Ra", "4e", 0, 0.1755, 0.25], ["La", "4e", 0, 0.4252, 0.25], ["F", "4e", 0, 0.8773, 0.25], ["F", "8f", 0.0105, 0.3132, 0.0063], ["F", "8f", 0.2286, 0.4622, 0.5974]], "relaxed_in": "r²SCAN", "before_relaxation": {"source": "a guess, made by putting other elements into another crystal's structure, with its cell estimated from like compounds, by learned potentials and a fit to DFT's volumes", "space_group": "C2/c", "cell": {"a": 4.6, "b": 17.108, "c": 6.23, "beta": 92.24}, "sites": [["Ra", "4e", 0, 0.1768, 0.25], ["La", "4e", 0, 0.4268, 0.25], ["F", "4e", 0, 0.8778, 0.25], ["F", "8f", 0.0121, 0.3136, 0.0065], ["F", "8f", 0.228, 0.4625, 0.5939]]}}, "notes_on_the_results": {"notes": ["Through its 10 F, Ra shares faces with 2 La, edges with 6 Ra and 3 La, and corners with 2 Ra and 2 La. Through its 8 F, La shares faces with 2 Ra, edges with 3 Ra and 2 La, and corners with 2 Ra and 2 La.", "The relaxed crystal is itself among the listed phases, one built by analogy with a form of BaYF₅.", "No moments survive from a start with parallel spins.", "The band gap is indirect, from the zone-boundary point k = (0, 1, 0) to the zone-boundary point k = (0.5, 0.5, 0). The least direct gap lies at the zone-boundary point k = (0, 1, 0). Here k is in the reciprocal axes of the conventional cell."]}, "run_times": {"relaxation_and_ground_state": ["The learned potential PET-MAD, first guess at the structure, which DFT may not use (14 atoms): 14 s on 4 vCPUs (AMD EPYC).", "r²SCAN single point, 3 runs (14 atoms): from 22 s (36 k-points) to 63 s (40 k-points, spin-polarised) on 4 vCPUs (Intel Xeon), summing to 2.4 min.", "r²SCAN relaxation (14 atoms, 40 k-points, 8 steps): 20 s on 16 vCPUs (AMD EPYC).", "r²SCAN single point with band energies (14 atoms, 40 k-points, bands at 104 k-points): 16 s on 16 vCPUs (Intel Xeon).", "r²SCAN single point with band energies (14 atoms, 40 k-points, bands at 33 k-points): 33 s on 4 vCPUs (Intel Xeon).", "r²SCAN+SOC single point with band energies, 2 runs (14 atoms, 36 k-points): 23 s (bands at 13 k-points) and 7.0 min (with a search for the band edges over many further k-points) on 16 vCPUs.", "Together these used 2.3 vCPU-hours."]}}